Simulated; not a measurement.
{"material": "amorphous As₂₈Ge₁₇Se₅₅", "family": "infrared chalcogenide glasses", "design": {"base": "Se", "second": "Ge", "second_percent": 17, "third": "As", "third_percent": 28, "fourth": null, "fourth_percent": 0}, "nominal_atomic_percent": {"As": 28.0, "Ge": 17.0, "Se": 55.0}, "method": "One cell of this glass, which learned potentials quenched from the melt and DFT then relaxed. One cell's values scatter about the glass's. The melts were cooled under a load, which was chosen to bring six trial glasses near their measured densities. So fast a quench leaves more disorder than a real glass has, and the composition may really crystallise or unmix. VASP then calculated the cells in r²SCAN+rVV10 at one k-point, without spin. A learned potential proposes how the ions follow a strain or a field, and directions in which it slides are pinned. That can leave one cell's modulus a fifth too high. The moduli are Voigt's averages, an upper bound. Neighbours are counted within 0.4 Å of the sum of their covalent radii but not across four-membered rings, and their means are over the atoms. The mean bond length averages each kind of bond's median. The formation energy is from the elements' crystals and molecules, with no correction. The electrons' responses are plain r²SCAN's. The spectrum is of independent electrons on a finer mesh, with the empty bands raised by HSE06's shift. Tauc's line is fitted where α is 100,000 to 400,000 per cm. The index is at 1550 nm, from that spectrum alone. The index leaves out the defects' absorption, below the Tauc gap or under 0.25 eV in r²SCAN. A nearly gapless cell's index can be a fifth from the others'.", "check_against_measurements": {"summary": "Against measurements on chalcogenide films and glasses, this method's mean error, and its root-mean-square error in a change, were: density 3% low and 4% (32 cases, and 1 with no value); Young's modulus 14% low and 20% (32 cases); index 7% high and 11% (18 cases); dielectric constant κ 4% high and 24% (8 cases, and 2 with no value); Tauc gap 22% low and 29% (27 cases). Over amorphous materials of all sorts, they were 1% high and 2% for 50 bond lengths, and 1% high and 13% for 53 coordination numbers. Between like materials the Tauc gap did no better than predicting no change. There were too few cases to judge dielectric constant κ. No formation energy or thermal conductivity was compared.", "properties": {"density": {"bar": "met", "least_change_taken_as_resolved": "10%"}, "Young's modulus": {"bar": "missed, with an error in a change of 20%, against a bar of 13% and 44% for predicting no change", "least_change_taken_as_resolved": "22%"}, "refractive index": {"bar": "missed, with an error in a change of 11%, against a bar of 3.5% and 22% for predicting no change", "least_change_taken_as_resolved": "13%"}, "mean bond length": {"bar": "missed, with an error in a change of 2.7% among films, against a bar of 2% and 22% for predicting no change", "least_change_taken_as_resolved": "4%"}, "mean coordination number": {"bar": "missed, with an error in a change of 13% (15% among films), against a bar of 10% and 69% for predicting no change", "least_change_taken_as_resolved": "17%"}}, "failed": {"Tauc gap, between like materials": "an error in a change of 29%, against a bar of 9% and 24% for predicting no change"}}, "atoms_in_the_cell": {"As": 28, "Ge": 17, "Se": 55}, "density_g_per_cm3": 4.421, "youngs_modulus_gpa": 18.757, "mean_coordination": 2.64, "mean_bond_length_angstrom": 2.422, "formation_energy_ev_per_atom": -0.094, "static_dielectric_constant": 10.475, "refractive_index": 2.867, "tauc_gap_ev": 1.341, "bulk_modulus_gpa": 14.788, "shear_modulus_gpa": 7.278, "electronic_dielectric_constant": 7.763, "hse06_gap_between_levels_at_gamma_ev": 1.386, "failures": [], "structure_from_the_learned_potential": {"cubic_cell_side_angstrom": 14.129, "positions_angstrom": {"As": [[8.881, 12.793, 7.876], [10.436, 5.051, 3.888], [11.486, 9.197, 5.95], [2.402, 14.045, 7.116], [11.43, 2.475, 11.201], [4.435, 2.037, 12.02], [0.797, 8.808, 0.332], [3.494, 13.119, 13.255], [1.283, 8.071, 8.571], [12.999, 11.127, 13.194], [8.413, 1.941, 3.821], [6.551, 13.175, 4.615], [10.946, 3.696, 1.838], [5.131, 1.512, 0.197], [13.354, 3.376, 2.5], [9.646, 10.518, 11.757], [4.734, 1.994, 6.497], [6.295, 3.826, 5.959], [1.97, 1.365, 9.05], [10.98, 13.777, 4.803], [5.455, 12.967, 11.621], [1.03, 9.885, 2.612], [9.036, 5.596, 9.476], [6.8, 0.13, 6.871], [6.61, 9.574, 2.053], [8.579, 9.306, 9.838], [4.465, 8.255, 14.125], [9.484, 2.212, 9.666]], "Ge": [[2.98, 10.982, 10.211], [6.745, 8.439, 13.065], [7.982, 7.581, 4.435], [0.006, 2.374, 6.061], [0.738, 12.388, 7.745], [3.841, 11.444, 2.913], [6.983, 7.602, 7.588], [13.64, 4.82, 0.514], [12.955, 11.169, 5.658], [6.2, 5.016, 13.669], [12.34, 7.295, 9.206], [4.71, 5.671, 5.889], [2.804, 5.308, 13.794], [13.035, 7.293, 5.627], [10.708, 13.758, 12.422], [2.231, 5.636, 6.248], [1.252, 1.831, 14.003]], "Se": [[14.114, 2.525, 8.426], [8.799, 12.738, 11.424], [3.27, 7.324, 12.304], [10.11, 1.795, 13.11], [10.902, 6.373, 10.838], [3.879, 2.799, 8.59], [0.098, 7.658, 10.64], [5.021, 6.234, 1.235], [1.861, 3.622, 5.134], [6.905, 3.076, 0.651], [1.276, 7.524, 5.207], [0.59, 3.789, 12.696], [3.472, 8.934, 9.128], [4.713, 4.4, 11.879], [0.716, 11.534, 9.954], [11.343, 12.454, 0.178], [5.943, 5.254, 7.978], [13.592, 1.283, 1.303], [6.429, 1.008, 11.205], [1.758, 12.116, 1.981], [9.593, 0.082, 2.845], [8.22, 3.843, 10.909], [8.671, 1.465, 6.22], [1.005, 0.378, 5.229], [12.017, 2.759, 5.292], [8.546, 6.13, 2.684], [6.442, 9.495, 10.982], [12.554, 12.793, 7.406], [12.326, 6.487, 3.495], [2.086, 5.799, 8.594], [12.528, 9.157, 0.363], [9.058, 6.988, 6.422], [3.122, 2.325, 1.31], [6.12, 1.222, 3.601], [1.145, 10.774, 6.046], [7.639, 10.754, 8.143], [12.632, 5.762, 7.389], [12.386, 12.205, 3.584], [9.619, 11.972, 5.794], [4.32, 12.406, 5.042], [7.925, 6.362, 12.833], [8.24, 9.672, 0.334], [12.34, 0.249, 10.821], [3.124, 10.831, 12.608], [10.06, 3.941, 8.078], [1.43, 0.006, 12.477], [11.91, 10.757, 11.055], [8.126, 9.903, 3.895], [5.656, 7.774, 5.219], [11.628, 9.417, 8.325], [4.386, 12.742, 9.469], [0.986, 6.613, 1.324], [3.271, 9.154, 3.174], [5.761, 11.792, 1.561], [11.387, 5.429, 0.167]]}}, "structure_relaxed_by_dft": {"cubic_cell_side_angstrom": 14.233, "positions_angstrom": {"As": [[9.083, 12.709, 7.897], [10.383, 5.058, 3.99], [11.63, 9.243, 5.907], [2.438, 14.147, 7.287], [11.529, 2.473, 11.125], [4.363, 2.204, 11.999], [0.804, 8.94, 0.413], [3.656, 13.143, 13.596], [1.228, 8.239, 8.524], [13.009, 11.13, 13.214], [8.55, 1.763, 3.852], [6.818, 13.038, 4.773], [10.979, 3.653, 1.986], [4.892, 1.721, 0.152], [13.393, 3.538, 2.782], [9.568, 10.606, 11.73], [4.768, 2.14, 6.678], [6.425, 3.702, 6.193], [1.928, 1.48, 9.127], [11.132, 13.717, 4.789], [5.485, 13.063, 11.823], [1.121, 9.91, 2.757], [8.934, 5.636, 9.656], [7.191, 14.157, 7.024], [6.914, 9.51, 2.027], [8.561, 9.326, 9.784], [4.438, 8.427, 14.145], [9.424, 2.224, 9.792]], "Ge": [[2.893, 11.184, 10.367], [6.743, 8.493, 13.089], [8.111, 7.706, 4.488], [0.17, 2.488, 6.033], [0.718, 12.523, 7.885], [4.031, 11.37, 3.163], [6.975, 7.762, 7.563], [13.649, 4.748, 0.519], [13.168, 11.183, 5.675], [6.118, 5.061, 13.729], [12.356, 7.331, 9.179], [4.928, 5.847, 5.24], [2.694, 5.521, 13.748], [13.04, 7.254, 5.643], [10.82, 13.835, 12.406], [2.469, 5.92, 6.082], [1.234, 1.909, 0.156]], "Se": [[14.209, 2.621, 8.392], [8.883, 12.881, 11.366], [3.2, 7.577, 12.309], [10.26, 1.79, 13.091], [10.953, 6.415, 10.839], [3.787, 2.989, 8.677], [0.04, 7.703, 10.585], [4.778, 6.285, 1.096], [1.987, 3.774, 5.129], [6.759, 3.101, 0.653], [1.087, 7.637, 5.099], [0.397, 3.568, 12.839], [3.385, 9.191, 9.171], [4.842, 4.522, 11.778], [0.623, 11.732, 10.132], [11.376, 12.505, 0.065], [5.686, 5.496, 7.665], [13.837, 1.33, 1.775], [6.421, 1.034, 11.554], [1.979, 12.148, 2.242], [9.72, 14.155, 2.822], [8.507, 3.902, 11.274], [9.017, 1.283, 6.222], [1.148, 0.424, 5.341], [12.241, 2.719, 5.155], [8.393, 5.994, 2.874], [6.381, 9.287, 10.904], [12.639, 12.794, 7.395], [12.231, 6.538, 3.5], [2.078, 5.996, 8.444], [12.648, 9.261, 0.465], [9.13, 7.125, 6.52], [3.109, 2.815, 1.379], [6.286, 0.988, 3.806], [1.233, 10.866, 6.248], [7.551, 10.874, 8.214], [12.595, 5.746, 7.407], [12.623, 12.195, 3.568], [9.822, 11.888, 5.762], [4.557, 12.352, 5.286], [7.962, 6.419, 13.172], [8.252, 9.906, 0.054], [12.499, 0.236, 10.855], [3.1, 10.942, 12.769], [9.667, 3.955, 8.111], [1.607, 0.052, 12.91], [11.878, 10.64, 11.114], [8.763, 9.789, 3.526], [5.897, 8.298, 5.242], [11.692, 9.462, 8.291], [4.318, 12.972, 9.71], [0.945, 6.639, 1.227], [3.349, 9.09, 3.288], [5.938, 11.712, 1.779], [11.368, 5.287, 0.198]]}}, "run_times": ["melt and quench on a learned NEP in LAMMPS, and an anneal on PET-MAD-S 1.6, 6 runs (100 atoms): 1,103 to 1,151 s each on 4 vCPUs (AMD EPYC).", "r²SCAN+rVV10 relaxation in VASP, 6 runs (100 atoms): 628 to 1,268 s each on 16 vCPUs (AMD EPYC, Intel Xeon).", "r²SCAN response to a field in VASP, 4 runs (100 atoms): 1,209 to 2,329 s each on 16 vCPUs (AMD EPYC, Intel Xeon).", "r²SCAN+rVV10 force constants in VASP, 4 runs (100 atoms): 415 to 793 s each on 16 vCPUs (AMD EPYC, Intel Xeon).", "r²SCAN+rVV10 elastic constants in VASP, 6 runs (100 atoms): 778 to 972 s each on 16 vCPUs (AMD EPYC, Intel Xeon).", "HSE06 levels in VASP, 4 runs (100 atoms): 146 to 194 s each on 16 vCPUs (AMD EPYC, Intel Xeon).", "r²SCAN optical spectrum in VASP, 4 runs (100 atoms): 339 to 543 s each on 16 vCPUs (AMD EPYC, Intel Xeon)."]}